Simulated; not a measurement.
{"formula": "MnSbO4", "space_group": "I4_1md", "property": "Mössbauer parameters", "of": {"nucleus": "121Sb"}, "method": {"name": "r²SCAN", "program": "dft", "known_error": "In our tests its isomer shifts missed 16 measured ones by 0.5 mm/s on average, and its quadrupole couplings missed 83 measured ones of various elements, three of them Sb's, by 10% in the median."}, "notes": ["The parameters are for atoms at rest. Velocities are for the γ ray of 37.13 keV. They are calculated without the U, on the structure and in the magnetic order that r²SCAN+U gave. The coupling is eQVzz, for the ground level's tabulated quadrupole moment Q of −543 mb (Stone, IAEA, INDC(NDS)-0833, 2021).", "The hyperfine field rests on the calculated magnetic order, leaves out its orbital and dipolar parts, and isn't given as a value. At Sb in Pd₂MnSb it was 15% too large (Phys. Rev. C 13, OSTI 7362589).", "The isomer shift is against InSb, from the density at the nucleus by a straight line that is fitted to the measured shifts of 16 sites. In our tests that line put InSb itself at +0.47 mm/s, and not at zero. How well it ranks similar crystals hasn't been tested.", "Spin–orbit coupling is left out, which can move the gradients at and beside Sb. In our tests it moved some heavy elements' by next to nothing, and Bi's in Bi₂Se₃ by over half.", "The gradients are those of the magnetic state, whose order, uneven filling of the orbitals or slight distortion can give a site a gradient or an asymmetry that the structure's symmetry forbids.", "The remaining notes are on the crystal's structure and ground state.", "In our tests on oxides, the gap in r²SCAN with a U missed measured ones by 0.5 eV on average, and was about as often too wide as too narrow.", "r²SCAN+U can choose the wrong magnetic order, or give one to a crystal that really has none."], "caution": "The crystal's structure or ground state is in some doubt; see the notes after the results.", "structure": {"cell": {"a": 6.464, "c": 6.311}, "sites": [["Mn", "4a", 0, 0, 0], ["Sb", "4a", 0, 0, 0.4839], ["O", "8b", 0, 0.202, 0.2487], ["O", "8b", 0, 0.1926, 0.7307]], "relaxed_in": "r²SCAN+U (U = 1.7 eV on Mn)", "starting_structure": "a calculated one from the Alexandria database"}, "values": {"sites": {"Sb": {"isomer_shift_mm_per_s": 8.16, "quadrupole_coupling_mm_per_s": 2.14, "Vzz_1e21_V_per_m2": -4.89, "asymmetry": 0.36, "Vzz_axis": "towards a neighbouring O", "contact_hyperfine_field_T": null}}}, "ground_state": {"method": "r²SCAN+U", "program": "dft", "energy_above_hull_meV_per_atom": 12, "magnetic_order": "ferromagnetic"}, "notes_on_the_results": {"notes": ["At Sb the calculation gives a contact hyperfine field of +33.5 T, counted as positive along the crystal's net spin moment.", "By Löwdin's projections, Sb's valence shell holds 0.99 s and 1.75 p electrons, of which the p orbital along the axis of Vzz holds 0.58 electrons, and the two across it 0.58 each on average. These counts move charge from anions to cations, so they compare only between sites with like neighbours, and to about 0.03 electron. In our tests an imbalance of under 0.2 electron followed the gradient poorly. In a few test crystals an s electron was worth about −19 mm/s of shift, and a p electron +1.", "The remaining notes are on the crystal's structure and ground state.", "The crystal lies 12 meV per atom above another structure of this formula, one built by analogy with a form of CrSbO₄, in space group Cmmm.", "The gap depends on the magnetic order: on the k-points of the final runs in r²SCAN+U, an order with opposed spins at +6.5 meV per Mn has a gap about 0.4 eV wider than the given order's.", "A distortion to a lower symmetry strains the crystal by up to 1.5% and shifts atoms by up to 0.04 Å, which is averaged out in the structure that is given.", "The electrons with a U may settle in several states, and this is the lowest that a search found in this cell.", "r²SCAN+U can leave a compound of trivalent Mn without a gap, and in another magnetic order, where the real one is an insulating antiferromagnet.", "The search for its ground state included starts in which octahedra of Mn had been given a Jahn–Teller distortion, and the lowest state came from those. Other distortions weren't searched for, so the crystal may be unstable against one.", "Its competing phases had fewer starts in their searches, so one with Mn may have a lower state too, which would raise the energy above the hull."]}, "run_times": {"this_property": ["r²SCAN single point, 3 runs (12 atoms, spin-polarised): from 71 s (80 k-points) to 4.2 min (9×9×9 k-mesh) on 4 vCPUs (Intel Xeon), summing to 9.5 min.", "r²SCAN single point with electric field gradients, 2 runs (12 atoms, spin-polarised): 3.5 min (9×9×9 k-mesh) and 7.7 min (1,372 k-points) on 4 vCPUs (Intel Xeon).", "Together these used 83 vCPU-minutes."]}}